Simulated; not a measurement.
{"formula": "Ag3Cl2F3", "space_group": "Cm", "property": "band gap", "method": {"name": "HSE06, without phonons or spin–orbit coupling", "program": "dft", "known_error": "In our tests HSE06 left no gap in two magnets that are measured to have one of about 1 eV or more."}, "notes": ["The calculation keeps the crystal's symmetry, so it could miss a gap that needs orbitals or charges to order, or atoms to pair.", "The remaining notes are on the crystal's structure and ground state.", "Without a U, r²SCAN can turn an insulating oxide or halide with moments into a metal.", "r²SCAN can give a metal moments that are too large, or that the real one lacks, and can choose the wrong order."], "caution": "The crystal's structure or ground state is in some doubt; see the notes after the results.", "structure": {"cell": {"a": 11.38, "b": 5.025, "c": 11.157, "beta": 93.63}, "sites": [["Ag", "2a", 0, 0, 0], ["Ag", "2a", -0.0025, 0, 0.6537], ["Ag", "2a", 0.0693, 0, 0.3376], ["Ag", "2a", 0.6616, 0, 0.8467], ["Ag", "2a", 0.7008, 0, 0.5321], ["Ag", "2a", 0.7371, 0, 0.1847], ["Cl", "2a", 0.2336, 0, 0.1948], ["Cl", "2a", 0.511, 0, 0.9971], ["Cl", "2a", 0.517, 0, 0.6624], ["Cl", "2a", 0.8937, 0, 0.4453], ["F", "2a", 0.0845, 0, 0.8334], ["F", "2a", 0.1641, 0, 0.5028], ["F", "2a", 0.6328, 0, 0.3427], ["F", "2a", 0.7885, 0, 0.7154], ["F", "2a", 0.7868, 0, 0.9953], ["F", "2a", 0.9567, 0, 0.1854]], "relaxed_in": "r²SCAN", "starting_structure": "a calculated one from the Alexandria database"}, "values": {"band_gap_eV": 0.0, "sizes_of_the_largest_moments_within_atomic_spheres_μB": {"Ag": 0.48, "Cl": 0.22, "F": 0.13}}, "ground_state": {"method": "r²SCAN", "program": "dft", "energy_above_hull_meV_per_atom": 39, "band_gap_eV": 0.0, "magnetic_order": "ferrimagnetic", "kind_of_order_is_decided_in_this_method": false}, "notes_on_the_results": {"notes": ["Neither spin has a gap at the Fermi level in HSE06.", "The remaining notes are on the crystal's structure and ground state.", "The magnetic order is undecided, since the lowest states are too close to rank with confidence."]}, "run_times": {"this_property": ["HSE06 single point with band energies, 2 runs (16 atoms, 81 k-points, bands at 11 k-points, spin-polarised): 2.3 to 4.3 min each on 32 vCPUs (Intel Xeon).", "PBEsol+U single point, 2 runs (16 atoms, 9 k-points, spin-polarised): 16 to 20 s each on 4 vCPUs (Intel Xeon).", "PBEsol+U search for the lowest filling of the orbitals (16 atoms, 9 k-points, spin-polarised, light settings): 48 s on 4 vCPUs (Intel Xeon).", "Together these used 3.6 vCPU-hours."]}}